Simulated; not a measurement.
{"formula": "C6H15AgF6N3P", "space_group": "P-1", "property": "spin–orbit splittings at the band edges", "method": {"name": "r²SCAN with spin–orbit coupling", "program": "dft", "known_error": "In our tests on 11 semiconductors with no atom heavier than tellurium, r²SCAN's split-off energies were typically 5% under the measured ones (in Carrier and Wei, arXiv:cond-mat/0403409), while its gaps are usually too narrow, and its spin splittings have had only one test against measurement (Sakano et al., arXiv:1205.3005)."}, "notes": ["The bands, and so the gap, were made self-consistent with spin–orbit coupling, with no atom moved.", "The crystal has an inversion, which with time reversal keeps every level twofold, so no band's spins are split.", "The remaining notes are on the crystal's structure and ground state.", "r²SCAN+rVV10 puts Cu's and Ag's filled d levels too high, so such a compound's gap is typically 0.6 to 1.1 eV too narrow, and can close."], "values": {"r²SCAN_gap_without_the_coupling_eV": 4.1, "r²SCAN_gap_with_the_coupling_eV": 4.08, "valence_top_at": "Γ", "conduction_bottom_at": "Γ", "valence_spin_splitting_meV": 0, "valence_spin_splitting_coefficient_α_eV_Å": 0, "conduction_spin_splitting_meV": 0, "conduction_spin_splitting_coefficient_α_eV_Å": 0}, "structure": {"cell": {"a": 6.573, "b": 9.038, "c": 9.831, "alpha": 105.82, "beta": 100.1, "gamma": 97.55}, "sites": [["Ag", "2i", 0.1576, 0.2556, 0.3356], ["C", "2i", 0.2511, 0.5939, 0.6171], ["C", "2i", 0.3449, 0.7671, 0.6869], ["C", "2i", 0.3981, 0.4888, 0.657], ["C", "2i", 0.4155, 0.8051, 0.8504], ["C", "2i", 0.4474, 0.3031, 0.1012], ["C", "2i", 0.4548, 0.5249, 0.8215], ["P", "2i", 0.1744, 0.8166, 0.2223], ["N", "2i", 0.1848, 0.86, 0.6542], ["N", "2i", 0.2306, 0.2689, 0.1246], ["N", "2i", 0.2987, 0.3235, 0.5813], ["H", "2i", 0.1059, 0.5686, 0.6552], ["H", "2i", 0.1469, 0.3435, 0.0894], ["H", "2i", 0.1593, 0.1609, 0.0566], ["H", "2i", 0.1745, 0.8657, 0.5515], ["H", "2i", 0.2054, 0.5671, 0.4993], ["H", "2i", 0.1781, 0.2949, 0.6274], ["H", "2i", 0.2316, 0.9726, 0.7194], ["H", "2i", 0.2747, 0.7951, 0.8952], ["H", "2i", 0.3107, 0.4972, 0.8588], ["H", "2i", 0.4028, 0.2543, 0.6022], ["H", "2i", 0.4361, 0.282, -0.0153], ["H", "2i", 0.4384, 0.5494, 0.1479], ["H", "2i", 0.4821, 0.7963, 0.6423], ["H", "2i", 0.4577, 0.4892, 0.3816], ["H", "2i", 0.4987, 0.9267, 0.8959], ["F", "2i", 0.0779, 0.2112, 0.7902], ["F", "2i", 0.1428, 0.6708, 0.0775], ["F", "2i", 0.1508, 0.9345, 0.1253], ["F", "2i", 0.1958, 0.6983, 0.3199], ["F", "2i", 0.2054, 0.961, 0.3691], ["F", "2i", 0.4258, 0.8462, 0.2355]], "relaxed_in": "r²SCAN+rVV10", "starting_structure": "a measured one from the Crystallography Open Database"}, "ground_state": {"method": "r²SCAN+rVV10", "program": "dft", "energy_above_hull_meV_per_atom": 100, "magnetic_order": "none"}, "notes_on_the_results": {"notes": ["Without the coupling, neither edge is a threefold level that lies clear of the other bands, so no split-off energy is given.", "The remaining notes are on the crystal's structure and ground state.", "Its volume ends 6% smaller than in the measured structure from which it began. The calculation leaves out thermal and zero-point expansion."]}, "run_times": {"this_property": ["r²SCAN single point, 2 runs (64 atoms): 8 s (24 k-points) and 29 s (96 k-points) on 16 vCPUs (AMD EPYC).", "r²SCAN single point with band energies, 2 runs (64 atoms, 24 k-points): 10 s (bands at 8 k-points) and 27 s (bands at 84 k-points) on 16 vCPUs (AMD EPYC).", "r²SCAN+SOC single point with band energies (64 atoms, 24 k-points, with a search for the band edges over many further k-points): 34 s on 16 vCPUs (AMD EPYC).", "Together these used 29 vCPU-minutes."]}}